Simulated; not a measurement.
{"material": "amorphous Hf₀.₇Ga₀.₃O₁.₈₅ on InGaP₂", "family": "amorphous insulators on silicon, germanium and other cubic channels", "design": {"channel": "InGaP2", "host": "Hf", "guest": "Ga", "share": 0.3, "nitrogen": 0}, "what": "one cell of amorphous Hf₀.₇Ga₀.₃O₁.₈₅", "formula": "Ga12Hf28O74", "method": "Quenched from the melt with the learned potential PET-MAD, which also gave the vibrations, and relaxed with its cell in r²SCAN (our DFT code). The gap with vibrations is from one snapshot, so its difference from the gap at rest is noisy. A gap is at Γ. It passes over one filled level for every 20 anions, and up to as many empty ones that are spread over fewer than ten atoms. The optical permittivity is from r²SCAN in VASP.", "check_against_measurements": {"summary": "This method failed its check, against internal photoemission from one group on 12 channels and photoemission from seven groups on silicon. Between channels, a change in the insulator's conduction edge over the channel's valence edge was 0.68 eV off (root mean square), where 0.5 was allowed and predicting no change gives 0.70. A change of insulator was 0.69 eV off for electrons, against 0.64, and 0.87 for holes, against 0.92. Without silica, both were about twice as far off as predicting no change. Against internal photoemission, the conduction edges of insulators other than silica lay 0.5 eV too low on silicon, on average, and 0.5 eV too high on germanium. Barriers for holes were 0.7 eV too high on average, and Al₂O₃'s and HfO₂'s on silicon 0.9 to 2.3 eV too high. Nine of the alloy channels weren't compared, SiGe among them. The channel's gap, which the barrier for electrons subtracts, is unchecked, as are the density, the permittivity and the bonds.", "properties": {}}, "caveats": ["By our own rule, a cell is partly crystallised if its cations' strongest Bragg peak is over half a perfect crystal's. Glassy ones have 0.15 to 0.4 of it, and some lie between.", "The hybrid's gaps of these glasses can miss those of real films by about 2 eV either way. Silica's is 9.9 eV against a measured 8.9 (Afanas'ev and Stesmans, 2000)."], "quench_ps": 14.1, "partly_crystallised": false, "density_g_cm3": 7.229, "optical_permittivity_zz": 3.692, "gap_ev": {"r2scan": 4.207, "hse06": 5.282, "dielectric_dependent_pbe0": 6.229, "dielectric_dependent_pbe0_with_vibrations": 5.775}, "cations": {"Ga": {"anions_around": 4.25, "median_bond_angstrom": 1.868}, "Hf": {"anions_around": 6.107, "median_bond_angstrom": 2.1}}, "largest_force_left_ev_angstrom": 0.018, "structure_from_learned_potential": {"lattice_angstrom": [[11.748, 0.0, 0.0], [0.0, 11.748, 0.0], [0.0, 0.0, 11.748]], "sites_fractional": [["O", 0.6699, 0.7688, 0.9722], ["O", 0.6395, 0.8374, 0.7324], ["O", 0.4685, 0.7932, 0.4346], ["Hf", 0.7466, 0.8695, 0.1118], ["Ga", 0.0865, 0.2488, 0.9476], ["O", 0.2162, 0.4173, 0.2037], ["O", 0.5686, 0.9592, 0.0433], ["Hf", 0.2205, 0.152, 0.423], ["Hf", 0.2123, 0.0591, 0.157], ["O", 0.7351, 0.2352, 0.6378], ["Ga", 0.3123, 0.5654, 0.601], ["O", 0.56, 0.0257, 0.5884], ["O", 0.3858, 0.7591, 0.8893], ["Ga", 0.2397, 0.725, 0.2081], ["Hf", 0.8276, 0.3794, 0.7329], ["Ga", 0.5683, 0.6944, 0.0587], ["Hf", 0.3048, 0.842, 0.4699], ["O", 0.548, 0.0509, 0.356], ["Hf", 0.0379, 0.7539, 0.0489], ["O", 0.436, 0.7693, 0.1083], ["O", 0.2439, 0.9833, 0.9829], ["O", 0.1613, 0.2533, 0.5571], ["Hf", 0.5917, 0.5391, 0.5394], ["Hf", 0.079, 0.3218, 0.1912], ["O", 0.1323, 0.3207, 0.8177], ["O", 0.4031, 0.8526, 0.6213], ["O", 0.9695, 0.0282, 0.7562], ["Ga", 0.6942, 0.0844, 0.6453], ["O", 0.5404, 0.5579, 0.1276], ["Hf", 0.4827, 0.7241, 0.2838], ["O", 0.0137, 0.0937, 0.5409], ["O", 0.7467, 0.4541, 0.5941], ["O", 0.9941, 0.3801, 0.6461], ["O", 0.32, 0.8258, 0.2939], ["O", 0.3831, 0.0171, 0.1448], ["Hf", 0.7702, 0.2637, 0.158], ["Hf", 0.0645, 0.3911, 0.4888], ["O", 0.7561, 0.432, 0.1116], ["O", 0.0171, 0.838, 0.9015], ["O", 0.9261, 0.7477, 0.3956], ["O", 0.9027, 0.818, 0.1592], ["O", 0.0229, 0.1024, 0.9515], ["O", 0.0273, 0.5548, 0.426], ["Hf", 0.9467, 0.1483, 0.3788], ["O", 0.7103, 0.9962, 0.2176], ["O", 0.182, 0.1032, 0.7578], ["O", 0.4786, 0.3954, 0.2735], ["O", 0.0433, 0.6327, 0.6714], ["O", 0.1032, 0.0502, 0.3144], ["O", 0.8947, 0.9806, 0.3542], ["Hf", 0.6505, 0.4914, 0.2481], ["Hf", 0.8564, 0.1025, 0.8904], ["O", 0.4106, 0.4871, 0.5107], ["O", 0.4593, 0.9553, 0.8519], ["Hf", 0.1209, 0.9875, 0.8588], ["O", 0.7678, 0.1497, 0.4046], ["O", 0.1655, 0.2069, 0.0809], ["O", 0.2831, 0.1658, 0.2704], ["O", 0.2387, 0.693, 0.5354], ["Ga", 0.463, 0.0819, 0.4822], ["Hf", 0.3671, 0.4716, 0.1665], ["O", 0.6791, 0.8523, 0.42], ["Ga", 0.3611, 0.8574, 0.7655], ["O", 0.5022, 0.6488, 0.6288], ["O", 0.6345, 0.761, 0.1989], ["O", 0.0019, 0.3564, 0.0285], ["O", 0.5817, 0.3662, 0.4889], ["O", 0.3845, 0.2209, 0.4687], ["O", 0.7528, 0.4207, 0.8744], ["O", 0.7066, 0.0633, 0.8003], ["O", 0.344, 0.6135, 0.2545], ["O", 0.3142, 0.0143, 0.4782], ["Hf", 0.7415, 0.3067, 0.4812], ["Hf", 0.8778, 0.4666, 0.9841], ["Hf", 0.0614, 0.1957, 0.688], ["Hf", 0.5494, 0.0647, 0.1882], ["O", 0.1102, 0.6327, 0.8822], ["O", 0.5689, 0.5917, 0.369], ["Ga", 0.9371, 0.9702, 0.6124], ["Hf", 0.5765, 0.8057, 0.5816], ["O", 0.1069, 0.9085, 0.1456], ["Ga", 0.7307, 0.996, 0.3889], ["O", 0.9706, 0.4402, 0.2395], ["Ga", 0.4413, 0.358, 0.4237], ["O", 0.9107, 0.2349, 0.7863], ["O", 0.7221, 0.3544, 0.3109], ["O", 0.1791, 0.4751, 0.5868], ["Ga", 0.0661, 0.7547, 0.77], ["Hf", 0.6361, 0.923, 0.872], ["O", 0.9394, 0.6102, 0.0722], ["Hf", 0.1045, 0.4851, 0.7495], ["O", 0.7898, 0.9554, 0.9688], ["O", 0.7894, 0.9858, 0.5689], ["O", 0.0, 0.829, 0.629], ["O", 0.946, 0.4839, 0.8268], ["O", 0.2788, 0.558, 0.7576], ["O", 0.7809, 0.6024, 0.3018], ["O", 0.1287, 0.8438, 0.4278], ["Hf", 0.0218, 0.8848, 0.2962], ["O", 0.3432, 0.5039, 0.0032], ["O", 0.6095, 0.211, 0.1524], ["O", 0.6993, 0.6769, 0.5404], ["Hf", 0.9504, 0.598, 0.2674], ["Hf", 0.3993, 0.9078, 0.0094], ["Ga", 0.7688, 0.7251, 0.4093], ["O", 0.2102, 0.7201, 0.0548], ["O", 0.0956, 0.2703, 0.3582], ["O", 0.9122, 0.3066, 0.4594], ["Hf", 0.2809, 0.628, 0.915], ["O", 0.2008, 0.8518, 0.7708], ["O", 0.8041, 0.2107, 0.0039], ["O", 0.0849, 0.7069, 0.2363], ["O", 0.926, 0.2089, 0.2183], ["Hf", 0.0605, 0.7045, 0.5152]]}, "structure_after_r2scan": {"lattice_angstrom": [[11.507, -0.09, -0.019], [-0.09, 11.781, -0.053], [-0.019, -0.053, 11.892]], "sites_fractional": [["O", 0.6719, 0.7702, 0.9737], ["O", 0.6221, 0.8307, 0.7371], ["O", 0.4805, 0.7897, 0.4453], ["Hf", 0.75, 0.8725, 0.1066], ["Ga", 0.0875, 0.2516, 0.9492], ["O", 0.2198, 0.4159, 0.2112], ["O", 0.5617, 0.9566, 0.04], ["Hf", 0.2266, 0.1527, 0.4166], ["Hf", 0.2095, 0.0609, 0.1516], ["O", 0.7292, 0.2384, 0.6348], ["Ga", 0.3238, 0.5632, 0.6065], ["O", 0.5625, 0.0304, 0.5762], ["O", 0.3983, 0.7514, 0.8889], ["Ga", 0.2509, 0.7311, 0.2043], ["Hf", 0.8238, 0.382, 0.7346], ["Ga", 0.5703, 0.6949, 0.0615], ["Hf", 0.3119, 0.8393, 0.4765], ["O", 0.5498, 0.046, 0.3449], ["Hf", 0.04, 0.755, 0.0481], ["O", 0.4388, 0.769, 0.1132], ["O", 0.2376, 0.991, 0.9825], ["O", 0.155, 0.2429, 0.5536], ["Hf", 0.5853, 0.5463, 0.5402], ["Hf", 0.0784, 0.3221, 0.1928], ["O", 0.1315, 0.3154, 0.8171], ["O", 0.4141, 0.8554, 0.6226], ["O", 0.9606, 0.0235, 0.7608], ["Ga", 0.6953, 0.0889, 0.6475], ["O", 0.5477, 0.5557, 0.123], ["Hf", 0.4912, 0.7273, 0.2901], ["O", 0.9864, 0.0892, 0.5496], ["O", 0.7476, 0.458, 0.5952], ["O", 0.9946, 0.3776, 0.6449], ["O", 0.3296, 0.8223, 0.3042], ["O", 0.3754, 0.0047, 0.1456], ["Hf", 0.7674, 0.2592, 0.1566], ["Hf", 0.0698, 0.3907, 0.4899], ["O", 0.7583, 0.4264, 0.1132], ["O", 0.0138, 0.84, 0.9033], ["O", 0.9292, 0.7472, 0.3961], ["O", 0.9054, 0.822, 0.1564], ["O", 0.0239, 0.1051, 0.9469], ["O", 0.0353, 0.5552, 0.428], ["Hf", 0.9467, 0.1484, 0.384], ["O", 0.7126, 0.0097, 0.2016], ["O", 0.1779, 0.0958, 0.7477], ["O", 0.4858, 0.3955, 0.2659], ["O", 0.0465, 0.6289, 0.6761], ["O", 0.103, 0.051, 0.3257], ["O", 0.8913, 0.9822, 0.3488], ["Hf", 0.6521, 0.4865, 0.2463], ["Hf", 0.8523, 0.104, 0.8892], ["O", 0.3985, 0.4954, 0.4827], ["O", 0.451, 0.9542, 0.856], ["Hf", 0.119, 0.9864, 0.8549], ["O", 0.7647, 0.1454, 0.4178], ["O", 0.1657, 0.2112, 0.0813], ["O", 0.2895, 0.1642, 0.2649], ["O", 0.2424, 0.6933, 0.5451], ["Ga", 0.4657, 0.0853, 0.4696], ["Hf", 0.3697, 0.4734, 0.165], ["O", 0.6873, 0.8588, 0.4067], ["Ga", 0.3705, 0.8471, 0.7646], ["O", 0.4785, 0.6077, 0.6474], ["O", 0.6417, 0.7649, 0.1986], ["O", 0.0034, 0.3592, 0.03], ["O", 0.5809, 0.3772, 0.4851], ["O", 0.3916, 0.2242, 0.4604], ["O", 0.7488, 0.4233, 0.8747], ["O", 0.696, 0.0649, 0.8012], ["O", 0.3497, 0.6155, 0.25], ["O", 0.3179, 0.0137, 0.473], ["Hf", 0.7406, 0.3118, 0.4807], ["Hf", 0.8771, 0.4671, 0.9853], ["Hf", 0.0555, 0.1916, 0.686], ["Hf", 0.5415, 0.0643, 0.1772], ["O", 0.1046, 0.6399, 0.8964], ["O", 0.5748, 0.5953, 0.3646], ["Ga", 0.9254, 0.9594, 0.6216], ["Hf", 0.5992, 0.8458, 0.5746], ["O", 0.1087, 0.9133, 0.1535], ["Ga", 0.7239, 0.0024, 0.3622], ["O", 0.9724, 0.4413, 0.2399], ["Ga", 0.4408, 0.365, 0.4136], ["O", 0.9024, 0.2337, 0.7825], ["O", 0.7218, 0.3477, 0.31], ["O", 0.1878, 0.4676, 0.5919], ["Ga", 0.0648, 0.75, 0.7763], ["Hf", 0.63, 0.921, 0.8727], ["O", 0.9396, 0.6107, 0.0748], ["Hf", 0.1066, 0.4786, 0.7494], ["O", 0.7883, 0.958, 0.9651], ["O", 0.7687, 0.9584, 0.5952], ["O", 0.0003, 0.825, 0.6356], ["O", 0.9484, 0.4795, 0.8294], ["O", 0.2721, 0.5563, 0.766], ["O", 0.7856, 0.5994, 0.3038], ["O", 0.1322, 0.8422, 0.433], ["Hf", 0.0241, 0.8855, 0.3016], ["O", 0.3318, 0.5071, 0.0076], ["O", 0.6, 0.2116, 0.1442], ["O", 0.6906, 0.6922, 0.5403], ["Hf", 0.9579, 0.598, 0.2703], ["Hf", 0.3868, 0.8979, 0.008], ["Ga", 0.7668, 0.724, 0.4059], ["O", 0.2227, 0.7461, 0.0513], ["O", 0.1011, 0.2723, 0.3578], ["O", 0.9132, 0.3091, 0.4573], ["Hf", 0.2795, 0.63, 0.9168], ["O", 0.2063, 0.8447, 0.78], ["O", 0.8058, 0.213, 0.0036], ["O", 0.0919, 0.709, 0.2307], ["O", 0.9239, 0.2071, 0.2235], ["Hf", 0.0645, 0.7035, 0.5213]]}, "run_times": ["r²SCAN and HSE06 on the channel's crystal in our DFT code (8 atoms): 85 s on 16 vCPUs (Intel Xeon).", "melt, quench and vibrations of the glass with PET-MAD, 6 runs (114 atoms): 1,248 to 3,515 s each on 4 vCPUs (AMD EPYC, Intel Xeon).", "r²SCAN relaxation of the glass in our DFT code, 6 runs (114 atoms): 141 to 385 s each on 16 vCPUs (AMD EPYC).", "levels of the glass in our DFT code, once with HSE06 and twice with dielectric-dependent PBE0, 6 runs (114 atoms): 635 to 1,113 s each on 16 vCPUs (AMD EPYC, Intel Xeon).", "melt and quench of the insulator on the channel with PET-MAD, 10 runs (234 atoms): 685 to 1,443 s each on 16 vCPUs (AMD EPYC, Intel Xeon).", "r²SCAN relaxation of the stack in our DFT code, 10 runs (234 atoms): 207 to 886 s each on 16 vCPUs (AMD EPYC, Intel Xeon)."]}